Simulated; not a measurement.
{"formula": "PbCPH6Cl3", "space_group": "Pm", "property": "spin–orbit splittings at the band edges", "method": {"name": "r²SCAN with spin–orbit coupling", "program": "dft", "known_error": "In our tests on 11 semiconductors with no atom heavier than tellurium, r²SCAN's split-off energies were typically 5% under the measured ones (in Carrier and Wei, arXiv:cond-mat/0403409), while its gaps are usually too narrow, and its spin splittings have had only one test against measurement (Sakano et al., arXiv:1205.3005)."}, "notes": ["The bands, and so the gap, were made self-consistent with spin–orbit coupling, with no atom moved.", "Coordinates of k are in the reciprocal axes of the conventional cell.", "The remaining notes are on the crystal's structure and ground state.", "Without spin–orbit coupling, the gap in r²SCAN+rVV10 of a halide of Tl or Pb is typically about 10% too narrow.", "With spin–orbit coupling a gap in r²SCAN+rVV10 is usually too narrow, so it needn't be nearer the real one than the gap without."], "caution": "Some of these results are doubtful; see the notes after them.", "structure": {"cell": {"a": 5.731, "b": 5.821, "c": 5.751, "beta": 97}, "sites": [["Pb", "1a", 0, 0, 0], ["C", "1b", 0.3804, 0.5, 0.6], ["P", "1b", 0.5936, 0.5, 0.3994], ["H", "1b", 0.2066, 0.5, 0.4996], ["H", "1b", 0.8196, 0.5, 0.5205], ["H", "2c", 0.4037, 0.3463, 0.7087], ["H", "2c", 0.5689, 0.3054, 0.2549], ["Cl", "1a", 0.5055, 0, 0.9682], ["Cl", "1a", 0.952, 0, 0.517], ["Cl", "1b", 0.9917, 0.5, 0.0253]], "relaxed_in": "r²SCAN+rVV10", "starting_structure": "a calculated one from the Alexandria database"}, "values": {"r²SCAN_gap_without_the_coupling_eV": 2.74, "r²SCAN_gap_with_the_coupling_eV": 1.62, "valence_top_at": "near k = (0.49, 0.5, −0.48)", "conduction_bottom_at": "near k = (0.46, 0.5, −0.45)", "valence_spin_splitting_meV": 26, "valence_spin_splitting_coefficient_α_eV_Å": 0.66, "conduction_spin_splitting_meV": 230, "conduction_spin_splitting_coefficient_α_eV_Å": 1.9}, "ground_state": {"method": "r²SCAN+rVV10", "program": "dft", "energy_above_hull_meV_per_atom": 10, "magnetic_order": "none"}, "notes_on_the_results": {"notes": ["r²SCAN's gap with the coupling, 1.62 eV, is well under HSE06's, 3.10, which can make the spin splittings many times too large.", "Without the coupling, the conduction edge at the zone-boundary point k = (0.5, 0.5, −0.5) has three levels within 412 meV. With it, the second pair of levels there lies 1.55 eV higher than the first, and the third 1.82 eV higher. The closest fit to one threefold level has a split-off energy of 1.66 eV. That doesn't count as a value, since levels so far apart may be unrelated, and fit by chance.", "Without the coupling, the valence edge isn't a threefold level that lies clear of the other bands, so it gets no split-off energy.", "Spins at the valence edge: the band's two branches lie 26 meV apart. The edge lies 0.021 Å⁻¹ from the zone-boundary point k = (0.5, 0.5, −0.5), where time reversal makes them meet, and 7.4 meV higher than the band there. Near that point they part by 2αk, with a linear coefficient α of 0.66 eV Å across [1 0 1] and next to nothing along it. The spins circle round the point at right angles to k, in Rashba's pattern. Their component along any one axis makes up at most 51% of their squared length, with each direction of k weighted by its splitting squared. Rashba's pattern makes up 100% of the spins' squared length, with the same weights.", "Spins at the conduction edge: the band's two branches lie 226 meV apart. The edge lies 0.064 Å⁻¹ from the zone-boundary point k = (0.5, 0.5, −0.5), where time reversal makes them meet, and 67 meV lower than the band there. Near that point they part by 2αk, with a linear coefficient α of 1.92 eV Å roughly along [2 0 −3], 0.83 along [0 1 0], and next to nothing at right angles to both. The spins circle round the point at right angles to k, in Rashba's pattern. Their component along any one axis makes up at most 57% of their squared length, with each direction of k weighted by its splitting squared. Rashba's pattern makes up 92% of the spins' squared length, with the same weights.", "The remaining notes are on the crystal's structure and ground state.", "The crystal's strongest bonds, judged by their lengths, formed layers before its relaxation, and now form a three-dimensional network."]}, "run_times": {"this_property": ["r²SCAN single point, 2 runs (12 atoms): 12 s (48 k-points) and 16 s (200 k-points) on 4 vCPUs (Intel Xeon).", "r²SCAN single point with band energies (12 atoms, 48 k-points, bands at 125 k-points): 11 s on 16 vCPUs (Intel Xeon).", "r²SCAN single point with band energies (12 atoms, 48 k-points, bands at 30 k-points): 10 s on 4 vCPUs (Intel Xeon).", "r²SCAN+SOC single point with band energies (12 atoms, 48 k-points, with a search for the band edges over many further k-points): 41 s on 16 vCPUs (Intel Xeon).", "Together these used 16 vCPU-minutes."]}}